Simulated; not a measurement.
{"formula": "Ca2AuAl7", "space_group": "P-4m2", "property": "orbital make-up of the electronic states", "method": {"name": "r²SCAN, with Löwdin's projections of the states", "program": "our DFT code", "known_error": "In our tests on 61 crystals, our DFT code and VASP agreed within 0.05 eV on a centre and 1 point on a share nine times in ten, but another choice of orbitals often changes a share by 10 to 60% of itself, and typically moves a centre by 0.1 eV, or by 0.3 for an early metal's d and 0.7 for a metal's p."}, "notes": ["Our DFT code projects the states on free atoms' orbitals, made orthogonal by Löwdin's method, and our own script averages over energy, so counts and shares are approximate.", "A shell's centre is the mean energy of the middle 80% of its filled states, over all its element's atoms, and its marks are the means around their 10% and 90% points. Its count includes its share of the bonds, so a formally empty shell has one too.", "Energies are from the Fermi level, and states are counted down to −12 eV, or −17 for Al 3p. A shell may have gaps between its marks, so its centre is a mean and needn't be a level. Weight in a distant band can pull a mark far out, and the centre too.", "Densities of states are of both spins, and are converged to about 5%, except beside narrow peaks and in dips. Those at the Fermi level are averaged over about 0.1 eV, so beside a steep edge they take in its tail.", "The rest of the states lies in shells that aren't named, such as most elements' outer s, or in no orbital, as between the atoms. Most metals' empty p shells aren't projected on, so their neighbours' counts and shares take in part of that weight.", "The empty d shell of Ca is projected on for the shares, and not for the counts.", "The d shell of Ca is wide enough to take in part of the neighbours' states, so its weight at the Fermi level can be too high.", "These states are calculated without spin–orbit coupling, which would split Au 5d."], "caution": "The crystal's structure or ground state is in some doubt; see the notes after the results.", "structure": {"cell": {"a": 4.248, "c": 11.363}, "sites": [["Ca", "2g", 0, 0.5, 0.2423], ["Au", "1a", 0, 0, 0], ["Al", "1b", 0.5, 0.5, 0], ["Al", "1c", 0.5, 0.5, 0.5], ["Al", "1d", 0, 0, 0.5], ["Al", "2g", 0, 0.5, 0.6411], ["Al", "2g", 0, 0.5, 0.8667]], "relaxed_in": "r²SCAN", "starting_structure": "a calculated one from the Alexandria database"}, "values": {"filled_shells": {"Au 5d": {"electrons_per_atom": 9.6, "centre_eV": -5.47, "lower_mark_eV": -6.5, "upper_mark_eV": -3.9}, "Al 3p": {"electrons_per_atom": 2.5, "centre_eV": -3.22, "lower_mark_eV": -7.2, "upper_mark_eV": -0.8}}, "states_at_the_fermi_level_per_eV_per_atom": 0.2, "mean_states_per_eV_per_atom_in_ranges_from_the_fermi_level": {"−1.5 to 0 eV": 0.37, "−0.3 to 0 eV": 0.25, "0 to 0.3 eV": 0.19, "0 to 1.5 eV": 0.37}, "shares_at_the_fermi_level_percent": {"Al 3p": 59, "Ca 3d": 21, "Au 5d": 4, "the rest": 17}, "states_at_the_fermi_level_per_eV_per_atom_of_its_element": {"Ca 3d": 0.21, "Au 5d": 0.071, "Al 3p": 0.17}}, "ground_state": {"method": "r²SCAN", "program": "our DFT code", "energy_above_hull_meV_per_atom": 54, "magnetic_order": "none"}, "notes_on_the_results": {"notes": ["Within 1.5 eV of the Fermi level the density of states, per eV and atom and averaged over about 0.1 eV, is highest (0.59) at +1.25 eV. Within 1.5 eV of the Fermi level it is lowest (0.18) at +0.10 eV.", "The remaining notes are on the crystal's structure and ground state.", "The crystal lies 54 meV per atom above another structure of this formula, one built by analogy with a form of Ca₂AuGa₇, in space group P4mm."]}, "run_times": {"this_property": ["Our DFT code, r²SCAN single point with density of states, 2 runs (10 atoms, 243 k-points, 1,536-point k-mesh for the density of states): 25 to 39 s each on 16 vCPUs (Intel Xeon).", "Of these, the runs added for the analysis of the shells (methods run: r²SCAN) used 6.7 vCPU-minutes.", "Of these, the runs added for the analysis of the Fermi level (methods run: r²SCAN) used 10 vCPU-minutes.", "A calculation may also rest on runs that weren't added for it."]}}